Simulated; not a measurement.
{"formula": "C12H15ClO3", "space_group": "P-1", "property": "spin–orbit splittings at the band edges", "method": {"name": "r²SCAN with spin–orbit coupling", "program": "dft", "known_error": "In our tests on 11 semiconductors with no atom heavier than tellurium, r²SCAN's split-off energies were typically 5% under the measured ones (in Carrier and Wei, arXiv:cond-mat/0403409), while its gaps are usually too narrow, and its spin splittings have had only one test against measurement (Sakano et al., arXiv:1205.3005)."}, "notes": ["The bands, and so the gap, were made self-consistent with spin–orbit coupling, with no atom moved.", "The crystal has an inversion, which with time reversal keeps every level twofold, so no band's spins are split.", "Coordinates of k are in the reciprocal axes of the conventional cell.", "The remaining notes are on the crystal's structure and ground state.", "In a crystal of molecules, the gap in r²SCAN+rVV10 was typically 35 to 45% narrower than by G₀W₀ in our tests."], "structure": {"cell": {"a": 5.164, "b": 9.552, "c": 11.281, "alpha": 99.05, "beta": 96.61, "gamma": 92.43}, "sites": [["C", "2i", 0.0106, 0.386, 0.1471], ["C", "2i", 0.0225, 0.7595, 0.8944], ["C", "2i", 0.0819, 0.1386, 0.6865], ["C", "2i", 0.1512, 0.1463, 0.1508], ["C", "2i", 0.2003, 0.6951, 0.5763], ["C", "2i", 0.2215, 0.4383, 0.2343], ["C", "2i", 0.2171, 0.2311, 0.7998], ["C", "2i", 0.3562, 0.1989, 0.2372], ["C", "2i", 0.3806, 0.5973, 0.6302], ["C", "2i", 0.3992, 0.3451, 0.2808], ["C", "2i", 0.4031, 0.7377, 0.0341], ["C", "2i", 0.4412, 0.1618, 0.863], ["H", "2i", 0.0111, 0.0351, 0.703], ["H", "2i", 0.0781, 0.8089, 0.3555], ["H", "2i", 0.0467, 0.6343, 0.5123], ["H", "2i", 0.1221, 0.5399, 0.8853], ["H", "2i", 0.0677, 0.255, 0.8603], ["H", "2i", 0.1226, 0.0343, 0.1138], ["H", "2i", 0.1113, 0.7621, 0.6464], ["H", "2i", 0.284, 0.3321, 0.7764], ["H", "2i", 0.3106, 0.7666, 0.5311], ["H", "2i", 0.3027, 0.6518, 0.0684], ["H", "2i", 0.3677, 0.069, 0.8981], ["H", "2i", 0.4165, 0.5911, 0.333], ["H", "2i", 0.4259, 0.8757, 0.2024], ["H", "2i", 0.489, 0.126, 0.2722], ["H", "2i", 0.475, 0.3081, 0.0336], ["O", "2i", 0.2148, 0.822, 0.9791], ["O", "2i", 0.2525, 0.5781, 0.2727], ["O", "2i", 0.3427, 0.4663, 0.5984], ["Cl", "2i", 0.3021, 0.1004, 0.5734]], "relaxed_in": "r²SCAN+rVV10", "starting_structure": "a measured one from the Crystallography Open Database"}, "values": {"r²SCAN_gap_without_the_coupling_eV": 3.23, "r²SCAN_gap_with_the_coupling_eV": 3.23, "valence_top_at": "near k = (0.33, 0.08, 0.08)", "conduction_bottom_at": "zone-boundary point k = (0, 0, 0.5)", "valence_spin_splitting_meV": 0, "valence_spin_splitting_coefficient_α_eV_Å": 0, "conduction_spin_splitting_meV": 0, "conduction_spin_splitting_coefficient_α_eV_Å": 0}, "ground_state": {"method": "r²SCAN+rVV10", "program": "dft", "energy_above_hull_meV_per_atom": 165, "magnetic_order": "none"}, "notes_on_the_results": {"notes": ["Without the coupling, neither edge is a threefold level that lies clear of the other bands, so no split-off energy is given.", "The remaining notes are on the crystal's structure and ground state.", "Its volume ends 8% smaller than in the measured structure from which it began. The calculation leaves out thermal and zero-point expansion."]}, "run_times": {"this_property": ["r²SCAN single point, 2 runs (62 atoms): 8 s (16 k-points) and 17 s (84 k-points) on 16 vCPUs (AMD EPYC).", "r²SCAN single point with band energies, 2 runs (62 atoms, 16 k-points): 13 s (bands at 45 k-points) and 21 s (bands at 82 k-points) on 16 vCPUs (AMD EPYC).", "r²SCAN+SOC single point with band energies (62 atoms, 16 k-points, with a search for the band edges over many further k-points): 24 s on 16 vCPUs (AMD EPYC).", "Together these used 22 vCPU-minutes."]}}